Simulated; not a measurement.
{"step": "Si2H6* → SiH3SiH2* + H*", "covered_by": "Si*, 14 in the cell, or 13.4 a nm²", "face": "δ-Ni₂Si(100)", "about": "Part of a network of reactions for the thermal atomic layer deposition of Ni2Si on itself. The slab was cut from the crystal at rev-vdW-DF2's lattice (a = 5.016, b = 3.715, c = 7.040 Å), and is 6.9 Å thick, with its lowest 44% of atoms held and Ni outermost. In rev-vdW-DF2 it had the lowest surface energy, by only 1 to 3%, of 57 endings of 9 low-index faces that aren't polar, each in its smallest cell, at chemical potentials midway between those of the film's equilibria with its two neighbouring solids. In rev-vdW-DF2's tests of this slab with Cl, CO and an adatom, a finer k-mesh than the energies' moved an energy of adsorption by up to 0.007 eV (0.5%), a wider cell (where the site was the same) by 0.009 eV (0.7%), and more held layers by 0.07 eV (5.0%), where the percentages are of those energies' mean size. The film is taken to be this form of the crystal, though it may grow in another, or be amorphous.", "method": "Plane-wave PAW DFT in our DFT code. rev-vdW-DF2 made the structures and vibrations, from starts that learned potentials proposed, and r²SCAN+rVV10, optB88-vdW and RPBE are single points on those structures. optB88-vdW is close kin to rev-vdW-DF2, so their agreement shows little. RPBE has no dispersion, so it binds large fragments too weakly, to the slab and to each other. A star marks what is adsorbed. Energies are electronic, with no zero-point energy unless they say so. PET-MAD ran with D3 dispersion. The slab is Ni48Si24, with its lowest 32 atoms held, in a cell of 1.05 nm² by 25 Å, with a dipole correction. Its k-mesh is 2×2 shifted for structures and 3×3 for energies, which are extrapolated from a Gaussian smearing of 0.2 eV. Each energy had a search for lower electronic states. rev-vdW-DF2's also tested for a magnet, and the other methods have spin only where it found one. In a bond or a structure the slab's atoms are marked (s) and the layer's (l), and z is from the slab's highest atom under the layer alone. Atoms count as bonded within 1.22 times the sum of their covalent radii plus 0.1 Å, and hollows of different stacking aren't told apart. Wavenumbers are with the slab held still, so by the reduced mass the stretch of a bond to one of its atoms is too low, by up to about half where that atom is much the lighter. The layer is held still too, so the stretch of a heavy atom's bond to one of its light atoms can be several times too low. The layer serves as the surface. Its atoms stay near their places in the lowest arrangement found in which all touch the slab, and none of the slab's moves by over about 1.8 Å. Each energy is taken against that layer alone. Whatever the equation names is added to the whole layer. Whether such a layer would form, or last at a process's temperature, isn't tested here. Each reactant and product is at its lowest found, in a cell of its own with the whole layer. But Si2H6* was sought by landing the free molecule, so a lower form may lie behind a barrier. A path may pass through such a form, and the values still count from the given one.", "the_layer_alone_in_rev-vdW-DF2": {"copies_by_their_bonds": {"Si to 2 Ni": 4, "Si to 3 Ni and 2 Si": 4, "Si to 2 Ni and 1 Si": 2, "Si to 3 Ni and 1 Si": 2, "Si to 1 Ni": 2}, "contacts_of_bonding_length_between_copies": {"Si–Si": 18}}, "search": "The learned potential PET-MAD began 18 scans and 40 guesses with the bonds half made, and refined the lowest. DFT tried 3 of its lowest paths, and a lower one may exist. Moves between sites are taken to be faster than the step.", "known_errors": ["Against 15 barriers of small molecules on Ru, Rh, Ir and NiAl, derived from measurements (three are those of functionals that match molecular beams, one of them RPBE), the mean absolute error was 0.41 eV (46% of the mean size) in rev-vdW-DF2, 0.50 (55%) in r²SCAN+rVV10, 0.35 (39%) in optB88-vdW and 0.16 (18%) in RPBE. On average rev-vdW-DF2 put the 7 from the gas 0.56 eV (77%) too low, the 5 splittings on the surface 0.29 eV (31%) too low and the 3 recombinations 0.28 eV (22%) too high. In rev-vdW-DF2, 29 differences between them of over 0.2 eV (0.87 on average) were 58% off, and 86% had the right sign. So rev-vdW-DF2 missed our pass mark (0.2 eV and 25%, with differences under 50% off and 85% right in sign). RPBE met it. Trends between faces are barely tested. No measured case had a halogen, a precursor or a large ligand, or was on Mo or a silicide.", "That check is of clean faces. Among spectators only two values were checked, water's binding among O on Ru and CO's barrier to burning among O on Rh (with 0.44 of a layer, against the measured 0.5), and the mean absolute error was 0.18 eV (20% of the mean size) in rev-vdW-DF2, 0.33 (37%) in r²SCAN+rVV10, 0.18 (21%) in optB88-vdW and 0.27 (30%) in RPBE. These are too few for a pass.", "A lower arrangement may exist. A fragment that is no step's reactant has seldom had such a start.", "Of 161 random states and tops on covered faces, a search twice as long from another seed found one lower by over 0.1 eV for 29 (18%), by 1.12 eV at most, and only a higher one for 25. It found one for 1 of the 2 that had none.", "In 14 random cases with no spin in the narrower cells, VASP's r²SCAN+rVV10 gave the saddles' heights over their two ends within 0.008 eV of this program's on average (1.0% of their mean size), and 0.04 eV at worst."], "outcome": "The top is a saddle that was converged on DFT's forces, with a negative curvature along its mode. DFT relaxations from its two sides gave the structures before and after it. Those could stop at 0.05 eV/Å, so either may be a shelf and no true minimum.", "top_above_the_reactants_eV": {"covered": {"rev-vdW-DF2": 0.49, "r²SCAN+rVV10": 0.31, "optB88-vdW": 0.63, "RPBE": 0.62, "range": "0.32 eV, 62% of their mean size (0.32 eV without RPBE)"}, "clean": {"rev-vdW-DF2": 0.02, "r²SCAN+rVV10": 0.01, "optB88-vdW": 0.04, "RPBE": 0.03}}, "top_above_the_free_molecule_eV": {"covered": {"rev-vdW-DF2": 0.04, "r²SCAN+rVV10": -0.13, "optB88-vdW": 0.1, "RPBE": 0.87, "range": "1.00 eV, 351% of their mean size (0.23 eV without RPBE)", "signs": "differ"}, "clean": {"rev-vdW-DF2": -2.98, "r²SCAN+rVV10": -3.44, "optB88-vdW": -2.67, "RPBE": -2.03}}, "top_above_the_products_eV": {"covered": {"rev-vdW-DF2": 1.88, "r²SCAN+rVV10": 2.25, "optB88-vdW": 1.9, "RPBE": 2.02, "range": "0.37 eV, 18% of their mean size (0.37 eV without RPBE)"}, "clean": {"rev-vdW-DF2": 0.15, "r²SCAN+rVV10": 0.15, "optB88-vdW": 0.13, "RPBE": 0.13}}, "reaction_energy_eV": {"covered": {"rev-vdW-DF2": -1.39, "r²SCAN+rVV10": -1.94, "optB88-vdW": -1.27, "RPBE": -1.4, "range": "0.67 eV, 45% of their mean size (0.67 eV without RPBE)", "signs": "agree"}, "clean": {"rev-vdW-DF2": -0.13, "r²SCAN+rVV10": -0.14, "optB88-vdW": -0.1, "RPBE": -0.1}}, "rise_of_the_top_from_the_clean_face_eV": {"rev-vdW-DF2": 3.02, "r²SCAN+rVV10": 3.31, "optB88-vdW": 2.77, "RPBE": 2.9, "range": "0.54 eV, 18% of their mean size (0.54 eV without RPBE)", "signs": "agree"}, "rates": {"about": "By transition-state theory, at kT/h over the highest in free energy of the top and the two sides, with no tunnelling, diffusion or count of equivalent paths. Where two fragments meet, a constant is per site, and is to be multiplied by both coverages. The adsorbate's atoms vibrate harmonically on a rigid slab, with imaginary modes and those under 50 cm⁻¹ raised to that, which understates the entropy of what is loosely bound. They leave out the layer's own vibrations and the entropy of its arrangements.", "°C": [200, 300, 400], "forward": {"rev-vdW-DF2_zero_point_change_to_the_top_eV": -0.07, "rev-vdW-DF2_prefactor_over_the_top_at_300_°C_per_s": "5.4e+11", "log10_rate_constant_per_s": {"rev-vdW-DF2": [7.2, 8.0, 8.6], "r²SCAN+rVV10": [9.1, 9.6, 9.9], "optB88-vdW": [5.8, 6.8, 7.6], "RPBE": [5.8, 6.9, 7.6], "range": [3.3, 2.8, 2.3], "range_without_RPBE": [3.3, 2.8, 2.3]}}, "backward": {"rev-vdW-DF2_zero_point_change_to_the_top_eV": -0.07, "rev-vdW-DF2_prefactor_over_the_top_at_300_°C_per_s": "7.0e+12", "log10_rate_constant_per_s": {"rev-vdW-DF2": [-6.5, -3.1, -0.7], "r²SCAN+rVV10": [-10.5, -6.4, -3.5], "optB88-vdW": [-6.7, -3.3, -0.8], "RPBE": [-8.0, -4.4, -1.8], "range": [4.0, 3.3, 2.8], "range_without_RPBE": [4.0, 3.3, 2.8]}}, "from_the_gas": {"about": "Of an ideal gas that is trapped at every collision, and then either leaves or takes this step, on 15 sites a nm².", "collisions_per_site_and_s_at_10_Pa": [10000.0, 9300.0, 8600.0], "log10_chance_per_collision": {"rev-vdW-DF2": [-3.6, -3.4, -3.3], "r²SCAN+rVV10": [-1.8, -2.0, -2.1], "optB88-vdW": [-4.2, -3.9, -3.7], "RPBE": [-12.5, -10.8, -9.5], "range": [10.7, 8.8, 7.4], "range_without_RPBE": [2.4, 1.9, 1.6]}}}, "in_rev-vdW-DF2": {"apart": {"Si2H6*": "no bond to the slab", "H*": "H to 1 Si", "SiH3SiH2*": "Si to 1 Si"}, "along_the_path": {"before": {"eV_against_the_top_on_the_structures_mesh": -0.45, "parting_Si1–H2_Å": 1.5, "bonded": "no bond to the slab"}, "top": {"eV_against_the_top_on_the_structures_mesh": 0.0, "parting_Si1–H2_Å": 1.82, "bonded": "H to 1 Si"}, "after": {"eV_against_the_top_on_the_structures_mesh": -0.86, "parting_Si1–H2_Å": 3.25, "bonded": "Si to 1 Si; H to 1 Si"}}, "at_the_top": {"bonds_to_the_slab_Å": {"H2–Si(l)": [1.6]}, "own_bonds_Å": {"Si1–H2": 1.82, "Si1–H3": 1.5, "Si1–H4": 1.5, "Si1–Si5": 2.35, "Si5–H6": 1.49, "Si5–H7": 1.5, "Si5–H8": 1.5}, "bader_charge_e": -0.35, "bader_charges_e": {"Si1": 1.41, "H2": -0.62, "H3": -0.63, "H4": -0.63, "Si5": 2.04, "H6": -0.65, "H7": -0.64, "H8": -0.63}, "work_function_eV": {"the_layer_alone": 4.92, "with_it": 4.53}, "wavenumbers_cm-1": "297i 43 63 86 114 197 222 358 398 430 514 565 638 668 827 883 900 905 1581 2074 2085 2130 2143 2148", "structure_Å": "Si1 0.00 0.00 3.41; H2 -1.51 -0.81 2.81; H3 0.49 1.30 2.84; H4 -0.94 0.39 4.51; Si5 1.54 -1.50 4.36; H6 2.40 -2.15 3.33; H7 0.71 -2.54 5.03; H8 2.39 -0.81 5.38; Si(l) -1.62 -1.64 1.45"}}, "notes": ["Si2H6* is bound differently on the clean face (Si to 2 Ni (×2); H to 1 Ni (×4)), so the two faces' values are of unlike states.", "Si2H6* is taken as it lands from the gas, with no full bond from its Si to the slab. A form with one may be much lower, and may be the one in which it lands on another face.", "The two faces' tops are bound in unlike ways, so their difference includes a change of path.", "In RPBE the reactant lies above the free molecule at this structure, so barriers and rates from that state mean little there."], "doubts": ["Some of these results are doubtful; see the notes after them."], "notes_on_the_results": {"doubts": ["On PET-MAD 20 of 40 starts of Si2H6* on the clean face broke up, so it may split as it lands. Its state is only the lowest that stayed whole.", "H* moves an atom of the slab or the layer by 0.86 Å, so it doesn't simply lie on the face as that was cut.", "SiH3SiH2* moves an atom of the slab or the layer by 0.84 Å, so it doesn't simply lie on the face as that was cut.", "The top moves an atom of the slab or the layer by 0.78 Å, so it doesn't simply lie on the face as that was cut."]}, "run_times": ["a search for a fragment's layers with the learned potential PET-MAD (97 atoms): 3,870 s on 16 vCPUs (AMD EPYC).", "anneals by molecular dynamics, and relaxations with a learned potential, and not DFT (86 atoms): 100 s on one shared H100.", "relaxations with a learned potential, and not DFT (86 atoms): 1 s on one shared H100.", "rev-vdW-DF2 relaxation of a slab in our DFT code, 5 runs (86 atoms): 56 to 103 s each on 16 vCPUs (AMD EPYC, Intel Xeon).", "rev-vdW-DF2 single point on a slab in our DFT code, with a search for lower electronic states, 4 runs (86 to 94 atoms): 45 to 583 s each on 16 vCPUs (AMD EPYC, Intel Xeon).", "a search for a fragment's poses with the learned potential PET-MAD (94 atoms): 346 s on 16 vCPUs (AMD EPYC).", "a search for a step's saddles with the learned potential PET-MAD (94 atoms): 1,196 s on 16 vCPUs (AMD EPYC).", "rev-vdW-DF2 search for a saddle and its ends in our DFT code, with the learned potential PET-MAD choosing the steps (94 atoms): 700 s on 16 vCPUs (AMD EPYC).", "r²SCAN+rVV10 single point on a slab in our DFT code, with a search for lower electronic states, 2 runs (86 to 94 atoms): 115 to 167 s each on 16 vCPUs (AMD EPYC).", "optB88-vdW single point on a slab in our DFT code, with a search for lower electronic states, 2 runs (86 to 94 atoms): 47 to 66 s each on 16 vCPUs (AMD EPYC, Intel Xeon).", "RPBE single point on a slab in our DFT code, with a search for lower electronic states, 2 runs (86 to 94 atoms): 31 to 58 s each on 16 vCPUs (AMD EPYC).", "rev-vdW-DF2 force constants of an adsorbate by finite differences in our DFT code, 2 runs (94 atoms): 293 to 366 s each on 16 vCPUs (AMD EPYC)."]}